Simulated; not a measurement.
{"formula": "RbAgZrTe3", "space_group": "P2_1/m", "property": "refractive index and optical absorption", "method": {"name": "r²SCAN+rVV10 by independent particles, moved to HSE06's gap, without excitons, local fields, phonons or spin–orbit coupling", "program": "dft", "known_error": "In our tests on 54 crystals with direct gaps over 1.2 eV, it missed the refractive index measured below the gap by 3% on average, while Abbe numbers were about a quarter too high, and absorption near the edge was often only half the measured."}, "notes": ["If p, d or f levels of Te form a band edge, spin–orbit coupling mixes them, which can brighten a weak or forbidden transition, though not one that parity forbids, and can shrink the spread between polarisations.", "The onsets share the error of HSE06's gap. In our tests on nine compounds of Cu with an early transition metal, HSE06 was usually too wide, by 0.3 eV on average, and in two such oxides of Ag it was within 0.25.", "The remaining notes are on the crystal's structure and ground state.", "The ground state's two gaps alone don't show whether spin–orbit coupling has inverted the bands.", "r²SCAN+rVV10 puts Cu's and Ag's filled d levels too high, so such a compound's gap is typically 0.6 to 1.1 eV too narrow, and can close.", "With spin–orbit coupling a gap in r²SCAN+rVV10 is usually too narrow, unless the bands are inverted, so it needn't be nearer the real one than the gap without."], "caution": "Some of these results are doubtful; see the notes after them.", "structure": {"cell": {"a": 8.987, "b": 4.237, "c": 10.872, "beta": 111.55}, "sites": [["Rb", "2e", 0.2422, 0.25, 0.2121], ["Ag", "2e", 0.4255, 0.25, 0.8992], ["Zr", "2e", 0.8025, 0.25, 0.3338], ["Te", "2e", 0.4074, 0.25, 0.6381], ["Te", "2e", 0.7638, 0.25, 0.0625], ["Te", "2e", 0.9539, 0.25, 0.6279]], "relaxed_in": "r²SCAN+rVV10", "starting_structure": "a calculated one, made by putting other elements into a structure from the Materials Project or the Crystallography Open Database and relaxing it with the learned potential PET-OMat"}, "values": {"refractive_index_at_long_wavelengths": 3.06, "electronic_permittivity": 9.36, "refractive_index_at_589_nm": 3.58, "refractive_index_at_589_nm_by_polarisation": {"at 15° from a": 3.09, "along b": 3.33, "at 36° from c": 4.23}, "birefringence_at_long_wavelengths": 0.574, "birefringence_at_589_nm": 1.135, "abbe_number": null, "onset_of_direct_absorption_at_1_per_μm_eV": 0.92, "onset_above_band_gap_eV": 0.28, "onset_of_direct_absorption_at_10_per_μm_eV": 2.07, "direct_absorption_at_589_nm_per_μm": 11, "efficiency_of_an_ideal_solar_cell_0.5_μm_thick_by_direct_absorption_percent": 17.0}, "ground_state": {"method": "r²SCAN+rVV10", "program": "dft", "energy_above_hull_meV_per_atom": 0, "magnetic_order": "none"}, "notes_on_the_results": {"notes": ["Every transition is moved up by 0.33 eV, which makes the least direct gap 0.72 eV, as in HSE06. The band gap in HSE06 is 0.64 eV, and without phonons nothing is absorbed between the two.", "The transition across r²SCAN+rVV10's least direct gap, at Γ, is forbidden or nearly so: its Kane energy 2|p|²/m is under 0.01 eV. The first transition at that point whose mean Kane energy is 1 eV or more lies 0.82 eV higher.", "Some polarisation reaches 1 per μm at 0.84 eV, and at 1.43 eV all of them do, a spread of 0.58 eV. The first polarisation lies along b and the last at 28° from a, 90° apart.", "Up to 8 eV, the mean ε₂, smoothed by 0.1 eV, has peaks of 3.4 at 1.6 eV, 10 at 2.8 eV, 10 at 4.4 eV and 7.5 at 5.3 eV.", "Light of 589 nm lies above the direct gap, so the index there is the real part of a complex one, which we haven't tested and which can change fast with the wavelength. The mean index rises by 0.2631 from 656 to 486 nm, for an Abbe number of 9.8, which doesn't count, since the crystal absorbs at or near those wavelengths.", "Sunlight (AM1.5G) offers 61.2 mA/cm² above the band gap of 0.64 eV, of which a film 500 nm thick on a mirror, with no reflection at its front, absorbs 51.1 by direct transitions. With only the radiative loss of a perfect absorber with that gap, a film's efficiency would be 17.0%.", "Spin–orbit coupling, which is left out, narrows the least direct gap by 0.15 eV, and may move the onsets by as much."]}, "run_times": {"this_property": ["HSE06 single point with band energies (12 atoms, 48 k-points, bands at 2 k-points): 28 s on 32 vCPUs (Intel Xeon).", "HSE06 single point (12 atoms, 48 k-points): 22 s on 32 vCPUs (Intel Xeon).", "r²SCAN+rVV10 single point with independent-particle optics (12 atoms, 100 k-points, 50-point k-mesh for the optics, 165 bands, k·p interpolation between the k-points): 31 s on 16 vCPUs (Intel Xeon).", "r²SCAN+rVV10 single point with independent-particle optics (12 atoms, 100 k-points, 1 k-point for the optics, 27 empty bands): 19 s on 16 vCPUs (Intel Xeon).", "Together these used 40 vCPU-minutes."]}}